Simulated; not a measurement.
{"formula": "La2AuGe", "space_group": "P2_1/m", "property": "magnetic ground state among collinear orders", "method": {"name": "r²SCAN", "program": "dft", "known_error": "On metals with no moment on V to Ni or in an f shell in our tests, it told rightly whether a magnet has a net moment or is an antiferromagnet in 4 of 7, gave moments to 7 of 18 that have no magnetic order, and made weak magnets' moments several times too large. Its competing phases and elements may have used any of our builds. Put on one zero, their energies agreed within 0.13 meV per atom in nine of ten, but about one magnetic run in fifty ended in another state."}, "notes": ["The moments are spins alone, and a site's is that within a sphere whose radius is about 0.4 of its atom's shortest bond.", "A label such as La1 counts that element's sites, in the structure's order.", "The values with spin–orbit coupling rest on a further run, with no atom moved and the spins started along c. All the others leave it out.", "The polarisation is averaged over about 0.1 eV."], "caution": "Some of these results are doubtful; see the notes after them.", "values": {"magnetic_order": "ferromagnetic", "kind_of_order_is_decided_in_this_method": false, "net_moment_μB_per_formula_unit": 0.57, "magnetisation_T": 0.06, "site_moments_μB": {"La1": 0.12, "La2": 0.08}, "spin_polarisation_at_fermi_level_percent": 20, "with_spin_orbit": {"net_spin_moment_μB_per_formula_unit": 0.54}, "without_it_on_the_same_k_points": {"net_spin_moment_μB_per_formula_unit": 0.59}, "list_of_orders": [{"order": "parallel spins", "energy_meV_per_magnetic_atom": 0}, {"order": "no moments", "energy_meV_per_magnetic_atom": 10.4}]}, "structure": {"cell": {"a": 6.199, "b": 4.525, "c": 8.608, "beta": 112.33}, "sites": [["La", "2e", 0.207, 0.25, 0.4262], ["La", "2e", 0.7033, 0.25, 0.9321], ["Au", "2e", 0.1283, 0.25, 0.7934], ["Ge", "2e", 0.6274, 0.25, 0.2929]], "relaxed_in": "r²SCAN", "starting_structure": "a calculated one from the Alexandria database"}, "ground_state": {"method": "r²SCAN", "program": "dft", "energy_above_hull_meV_per_atom": 49}, "notes_on_the_results": {"notes": ["By their coarse meshes of k-points, the list's energies can be several meV off.", "Learned potentials relaxed some other structures of this formula and put them higher, and DFT didn't calculate them, so one may still be lower.", "The magnetic order is undecided, since the lowest states are too close to rank with confidence. One of them has no moments, and the values are for another. DFT often gives a metal weak moments that the real one lacks, so this one's may not be real.", "No state is clearly lower than this one, of those found from seven collinear starts. The list's distances and energies, per La, are from rougher runs with fewer k-points, on the structure relaxed from parallel spins. With the two compared states relaxed and with the full k-points, the best other state lies 4.0 meV per La higher. One rougher run, whose opposed spins are slight within the atomic spheres, ended 3.3 meV per La above parallel spins, and isn't counted among the other states."]}}